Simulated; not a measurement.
{"material": "amorphous SiO₂/largely crystalline HfO₂ with an oxide layer of 75% Ga and 25% Ge", "family": "dipole layers between amorphous silica and largely crystalline hafnia", "design": {"dopant": "Ge", "codopant": "Ga", "share": 75}, "added_cations_1e14_per_cm2": {"Ga": 5.44, "Ge": 1.81}, "method": "Learned potentials made this structure. NEP89 quenched the two films, and PET-MAD relaxed them, and then, with every mass set to 25 u, melted the middle of the stack at 5000 K, held it at 3200 K for 4.5 ps, cooled it to 1400 K in 9 ps and then to 100 K, and relaxed it. r²SCAN in our DFT code at 500 eV (PAW, Γ point, dipole correction) then relaxed it for up to 12 steps, towards 0.12 eV/Å. Atoms tagged 0 stayed where the potentials put them, and those tagged 2 moved as one body. The undoped stacks' and crystalline oxides' values were calculated beforehand in our DFT code, with the same PAW files. A threshold shift is the vacuum step of a blank, which is the same stack with a layer of HfO₂, less this stack's.", "check_against_measurements": {"summary": "This method missed its check against measured shifts twice. At first, against the stack with no layer, only three of La, Al, Y, Mg and Sc had the right sign, where four were asked. The blank was brought in after that, and Ti, Ta, Sr and three lanthanides were tried, the last with Y standing in for them in the melt. Differences between layers were then 0.32 V off (root mean square), where 0.25 was allowed and predicting no change gives 0.44. Against the blank, ten of the 11 shifts were too negative, and two of the three measured as positive weren't reproduced. The most negative shift was about twice the largest reported for it, and for the four new elements with negative measured shifts, differences were no better than predicting none. So the check supports a large change's direction, and not its size. Most measured doses are unknown, and two values are inferred from abstracts. The other elements, and the gap, thickness and energy, are unchecked.", "properties": {"threshold shift": {"bar": "missed, with differences between layers 0.32 V off, where 0.25 was allowed and predicting no change gives 0.44, and two of three measured positive shifts not reproduced", "least_change_taken_as_resolved": "0.75 V"}}}, "limits": "There is no silicon channel, gate metal or fixed charge, and the layer was put at the interface by hand. The potentials have no explicit long-range electrostatics. PET-MAD's energies favour large dipoles more than r²SCAN's do, so it probably exaggerates differences between layers. The slab's free faces can set its gap. The melt's height is fixed by an assumed volume for each oxide, which the added thickness mostly repeats.", "zero_of_the_shifts": "The blank only adds HfO₂ to HfO₂, which should shift nothing, yet its vacuum step lies 0.26 ± 0.05 V from that of the stack with no layer, for an unknown cause. So the zero of these shifts is unsure by about that much, and those from the blank were mostly more negative than the measured ones.", "cells": 128, "threshold_shift_V": {"mean": 0.175, "standard_error": 0.072}, "added_thickness_angstrom": {"mean": 2.199, "standard_error": 0.023}, "slab_gap_r2SCAN_plus_HSE06_opening_eV": {"mean": 4.802, "standard_error": 0.051}, "energy_per_cation_from_crystalline_oxide_eV": {"mean": 0.315, "standard_error": 0.031}, "single_cells_shifts_V": [0.23, -0.16, 0.26, -0.14, -0.1, 2.2, 0.94, -0.56, 0.75, 0.53, 1.13, -1.19, 0.77, -0.85, -1.47, -0.51, 0.15, 1.03, 0.24, 0.7, -1.81, 0.03, 0.23, 0.87, -1.13, 0.12, 1.96, -0.14, -0.79, 0.37, 0.55, -0.47, 0.06, 0.43, 0.53, 0.74, -0.35, -2.48, -0.2, -0.67, 0.17, -0.12, 0.04, -1.29, -1.34, 0.04, 1.91, 0.61, 0.39, 0.4, -0.51, 1.01, -0.1, 1.5, 2.2, 0.78, -1.02, -0.67, 0.36, 0.67, -0.35, 0.08, -0.34, 0.28, -0.17, 1.19, -0.31, -0.71, -0.41, 0.72, 0.33, 2.12, 0.37, 1.21, 0.44, 0.49, -1.11, -0.11, 0.26, -0.25, -0.37, 0.91, 0.77, 0.2, -0.57, -0.87, -0.34, 1.41, 0.88, 0.14, 0.13, 0.38, 0.62, 0.79, 1.07, 1.83, 0.54, 0.14, -0.33, -1.33, -0.09, -1.34, 0.5, 0.66, 1.09, -0.46, 0.61, 0.59, 0.65, 0.41, -0.38, 0.13, -0.63, 0.44, -0.27, 1.11, 0.54, -0.25, -0.24, 1.04, -0.65, 0.72, 0.44, 0.28, 1.17, -0.14, -0.16, 0.08], "report": "Means over 128 cells, each ± its standard error. Learned potentials melted, quenched and relaxed them, and r²SCAN relaxed their middles further.\nThreshold shift from the blank: +0.18 ± 0.07 V. Single cells scatter by 0.82 V, with quartiles of −0.33, +0.21 and +0.66 V.\nThat is a dipole of +0.06 ± 0.03 D for each added cation, counted positive where the hafnia's side is positive.\nFrom the stack with no layer, the shift would be +0.44 ± 0.08 V. The check against measurements didn't settle which zero is better.\nFormal ionic charges on the same atoms, with no electronic screening, would give −0.47 ± 0.31 V from the blank.\nIn 4 of the cells, HSE06 at fixed atoms moves the shift by +0.00 ± 0.02 V. That isn't included.\nNo measured shift was compared for Ga.\nNo measured shift was compared for Ge.\nGa: effective coordination number 4.0, with Ga–O bonds of 1.87 Å. Of its oxygens, 34% also bind Si and 60% Hf. Its depths have a standard deviation of 1.9 Å.\nGe: effective coordination number 4.0, with Ge–O bonds of 1.77 Å. Of its oxygens, 31% also bind Si and 50% Hf. Its depths have a standard deviation of 1.8 Å.\nAgainst the stack with no layer, Si–O–Si bridges change by −2.0 ± 0.2 a cell, and oxygens on just one Si by +4.1 ± 0.4. Against the blank, whose HfO₂ itself opens about two bridges, they change by +0.0 ± 0.2 and −0.0 ± 0.4.\nCells with an O–O bond: 1.\nThickness added to the stack with no layer: +2.20 ± 0.02 Å. The melt was held 2.16 Å taller, by an assumed 29.8 Å³ for each added cation with its oxygen, so this thickness mostly repeats an input.\nGap of the whole slab: 4.80 ± 0.05 eV, against 5.09 in the blank. It is r²SCAN's mean of 3.67 eV, plus the 1.14 eV that HSE06 adds in 4 of the cells.\nIn r²SCAN the highest filled state lies 95% on O, with 28% in the two unmelted outer layers. In r²SCAN the lowest empty state lies 52% on O, 25% on Hf, 14% on Ga, 5% on Ge, with 27% in the two unmelted outer layers. A state's shares are as our DFT code divides it among the atoms, and another division would give other shares.\nEnergy to take in a cation from Ga₂O₃ (space group 12, relaxed in r²SCAN in VASP) and GeO₂ (space group 136, relaxed in r²SCAN in VASP): +0.32 ± 0.03 eV. It includes what the fast quench leaves in the glass.\nr²SCAN's root mean square force on the melted atoms was 0.18 eV/Å before it relaxed them. The largest force left in a cell has a median of 0.10 eV/Å, and is at most 2.09.", "run_times": ["melt and quench of 2 cells with the learned potential PET-MAD, 64 runs (165 atoms): 2,608 to 5,691 s each on 4 vCPUs (AMD EPYC, Intel Xeon).", "r²SCAN relaxation in our DFT code, 128 runs (165 atoms): 103 to 816 s each on 16 vCPUs (AMD EPYC, Intel Xeon).", "HSE06 single point in our DFT code, 4 runs (165 atoms): 396 to 759 s each on 16 vCPUs (AMD EPYC)."]}